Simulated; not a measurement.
{"formula": "La2Pd3Zn6", "space_group": "P-62m", "property": "optical response and colour of a metal", "method": {"name": "r²SCAN", "program": "dft", "known_error": "In our tests on 21 metals, its reflectance near 633 nm missed the measured one by 4 percentage points in the median, but by 19 to 28 in copper, TiN and AuAl₂, and in an earlier test by 38 in VN."}, "notes": ["The spectrum is that of independent particles, without local fields or spin–orbit coupling. The free electrons' damping isn't calculated, but taken as 0.1 eV. The transitions between bands are smeared by 0.1 eV, and their lifetimes, which would smooth peaks and dips, are left out.", "A reflectance is a flat surface's at normal incidence, and the colour is that of its mirror reflection in daylight. They and ε are means over polarisations. The film is free-standing and has that mean ε, and the sunlight is AM1.5G. The sphere is far smaller than the wavelength, and a value for a range is a mean over photon energy.", "r²SCAN misplaces the f levels of La, so the transitions from or to them are unreliable.", "The lowest plasmon is taken as the first energy at which ε₁ rises through zero with an ε₂ under 2, or under 5 if that zero is sharp. The strongest peak of energy loss can lie far higher. Over 8 eV ε₁ often grazes zero, so the plasmon can be many eV wide, and another zero could have counted. Its energy hasn't been tested against measurement."], "structure": {"cell": {"a": 7.737, "c": 4.045}, "sites": [["La", "2c", "1/3", "2/3", 0], ["Pd", "3g", 0.3919, 0, 0.5], ["Zn", "3f", 0.1881, 0, 0], ["Zn", "3g", 0.7286, 0, 0.5]], "relaxed_in": "r²SCAN", "starting_structure": "a calculated one from the Alexandria database"}, "values": {"unscreened_plasma_energy_of_free_electrons_eV": 4.38, "least_unscreened_plasma_energy_over_polarisations_eV": 3.93, "polarisation_of_plasmon_and_onset": "along c", "lowest_plasmon_eV": 11.66, "interband_onset_eV": null, "reflectance_percent": {"450 nm": 58, "550 nm": 65, "633 nm": 67, "650 nm": 68}, "permittivity_at_633_nm": {"ε1": -12, "ε2": 18}, "interband_ε2": {"0.5 eV": 85, "0.75 eV": 60, "1 eV": 41, "1.25 eV": 35, "1.5 eV": 29, "2 eV": 17, "3 eV": 9.2, "5 eV": 4.7}, "plasmonic_quality_−ε1/ε2_at_633_nm": 0.65, "colour_CIELAB": {"L*": 84, "a*": -1, "b*": 6, "C*": 6}, "sunlight_absorbed_by_an_opaque_piece_percent": 32, "daylight_through_a_10_nm_film_percent": 26, "width_of_hyperbolic_range_eV": 0.0, "absorption_of_a_small_sphere_in_water_um2_per_um3": {"400 to 700 nm": 20, "700 to 1350 nm": 4.0}, "mean_interband_ε2_from_800_to_2500_nm": 47}, "ground_state": {"method": "r²SCAN", "program": "dft", "energy_above_hull_meV_per_atom": 65, "magnetic_order": "none"}, "notes_on_the_results": {"notes": ["The free electrons' plasma energy is 4.38 eV (3.9 across c and 5.2 along c). The plasmon is given for light polarised along c, where the crystal conducts best. That polarisation's ε₁ first rises through zero at 6.54 eV, but with an ε₂ of 3.4 that is too damped to count as a plasmon. With such a loss a zero counts only if its width is under a fifth of its energy, and this one's width is 4.57 eV. The lowest zero that is sharp, or has little loss, is the plasmon at 11.66 eV.", "For light polarised along c, the ε₂ of the transitions between bands is already over 1 at 0.3 eV, the lowest energy that is looked at, so no onset is given. A clear window, in which it stays under 1 just above the plasmon, is looked for only where the plasmon lies under 5 eV.", "The absorption of a small sphere of it in water has no strong, clear peak between 0.5 and 5 eV, but rises to 114 μm² per μm³ by 5 eV. The sphere's plasmon needs ε₁ near −3.5 and a small ε₂.", "From 6.55 eV to 6.63 eV, ε₁ is negative for one polarisation and positive for another. But to count as hyperbolic it has to be larger in size than ε₂ in both, and no such range is 0.05 eV wide. Within that stretch it comes nearest at 6.60 eV, where ε is −1.1 + 3.6i across c and 0.04 + 3.6i along c."]}, "run_times": {"this_property": ["r²SCAN single point with independent-particle optics (11 atoms, 396 k-points, 177 bands, k·p interpolation between the k-points): 1.7 min on 4 vCPUs (AMD EPYC)."]}}